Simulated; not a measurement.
{"formula": "C15H15FN2O3", "space_group": "P-1", "property": "band gap", "method": {"name": "HSE06, without phonons or spin–orbit coupling, but for the values that name the coupling", "program": "dft", "known_error": "In our tests on crystals of molecules or rare-gas atoms, HSE06's gap was 2 to 4.6 eV narrower than our G₀W₀'s and 3.8 narrower than one measured band gap, though 0.3 above one edge of absorption."}, "notes": ["Coordinates of k are in the reciprocal axes of the conventional cell."], "values": {"band_gap_eV": 4.22, "gap_type": "direct", "valence_top_at": "zone-boundary point k = (0.5, −0.5, 0)", "conduction_bottom_at": "zone-boundary point k = (0.5, −0.5, 0)", "least_direct_gap_eV": 4.22, "band_gap_with_spin_orbit_eV": 4.22}, "structure": {"cell": {"a": 5.825, "b": 10.773, "c": 11.708, "alpha": 106.16, "beta": 101.37, "gamma": 106.04}, "sites": [["C", "2i", 0.0087, 0.1849, 0.0919], ["C", "2i", 0.0281, 0.3905, 0.2652], ["C", "2i", 0.1707, 0.76, 0.1799], ["C", "2i", 0.1904, 0.6722, 0.9598], ["C", "2i", 0.244, 0.8882, 0.2958], ["C", "2i", 0.2595, 0.7991, 0.0757], ["C", "2i", 0.2723, 0.4993, 0.3257], ["C", "2i", 0.2687, 0.2987, 0.5488], ["C", "2i", 0.3063, 0.3841, 0.669], ["C", "2i", 0.3171, 0.588, 0.4475], ["C", "2i", 0.3836, 0.995, 0.7646], ["C", "2i", 0.4522, 0.3099, 0.4885], ["C", "2i", 0.4612, 0.5142, 0.2675], ["C", "2i", 0.4567, 0.1233, 0.8802], ["C", "2i", 0.4746, 0.0322, 0.6607], ["H", "2i", 0.0315, 0.2953, 0.8548], ["H", "2i", 0.1288, 0.9738, 0.0802], ["H", "2i", 0.1435, 0.9558, 0.2757], ["H", "2i", 0.1848, 0.8579, 0.3699], ["H", "2i", 0.1565, 0.3718, 0.7114], ["H", "2i", 0.1811, 0.9434, 0.7334], ["H", "2i", 0.1713, 0.5753, 0.4924], ["H", "2i", 0.2584, 0.6881, 0.201], ["H", "2i", 0.3667, 0.1947, 0.8597], ["H", "2i", 0.3754, 0.0953, 0.6292], ["H", "2i", 0.411, 0.2423, 0.3934], ["H", "2i", 0.4298, 0.4471, 0.1735], ["H", "2i", 0.3986, 0.0966, 0.9564], ["H", "2i", 0.4275, 0.9388, 0.5803], ["H", "2i", 0.4625, 0.9207, 0.7881], ["O", "2i", 0.1336, 0.6385, 0.6861], ["O", "2i", 0.1397, 0.145, 0.1586], ["O", "2i", 0.2649, 0.5765, 0.9491], ["N", "2i", 0.0263, 0.688, 0.8664], ["N", "2i", 0.1228, 0.878, 0.0286], ["F", "2i", 0.0438, 0.1999, 0.4874]], "relaxed_in": "r²SCAN+rVV10", "starting_structure": "a measured one from the Crystallography Open Database"}, "ground_state": {"method": "r²SCAN+rVV10", "program": "dft", "energy_above_hull_meV_per_atom": 196, "band_gap_eV": 3.23, "magnetic_order": "none"}, "notes_on_the_results": {"notes": ["The valence bands are as high at the zone-boundary point k = (0, 0.5, 0), to within 0.01 eV.", "Spin–orbit coupling doesn't change the gap in r²SCAN on this structure, and so is taken not to change HSE06's.", "The remaining notes are on the crystal's structure and ground state.", "Its volume ends 7% smaller than in the measured structure from which it began. The calculation leaves out thermal and zero-point expansion."]}, "run_times": {"this_property": ["HSE06 single point with band energies (72 atoms, 12 k-points, bands at 5 k-points): 45 s on 32 vCPUs (Intel Xeon).", "r²SCAN single point, 2 runs (72 atoms): 13 s (24 k-points) and 57 s (80 k-points) on 16 vCPUs.", "r²SCAN single point with band energies, 3 runs (72 atoms, 24 k-points): from 32 s (bands at 15 k-points) to 63 s (bands at 89 k-points) on 16 vCPUs (Intel Xeon), summing to 2.4 min.", "r²SCAN+SOC single point with band energies (72 atoms, 24 k-points, with a search for the band edges over many further k-points): 47 s on 16 vCPUs (Intel Xeon).", "Together these used 93 vCPU-minutes.", "Of these, the runs added for a study of the band edges with spin–orbit coupling (methods run: r²SCAN, r²SCAN+SOC) used 69 vCPU-minutes.", "A calculation may also rest on runs that weren't added for it."]}}